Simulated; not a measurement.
{"formula": "Li2Mn3O7", "space_group": "P-1", "property": "magnetic ordering temperature, exchange couplings and magnons", "method": {"name": "r²SCAN+U (U = 1.7 eV on Mn) fit to collinear orders' energies, with a classical Monte Carlo", "program": "The DFT code and UppASD 6.0.2", "known_error": "On oxides and fluorides with a U it was mostly too low, and came within a quarter of the measured ordering temperature for 7 of 9 in our first test but only 1 of 11 in a second, where it gave 0.1 to 2 times the measured one, and it was far too high for a ferromagnetic iodide."}, "notes": ["These values belong to the calculated collinear order, which may well not be the real one, and another order would have others.", "The couplings are from the energies of collinear orders, with the relaxed crystal held. 26 runs were made, in cells of up to 48 atoms. The k-meshes have 24 to 45 points.", "The Curie–Weiss temperature is much rougher than an ordering temperature, and can have the wrong sign where couplings compete.", "A coupling's neighbours are the number of such pairs that an atom of its first site has, on average.", "With the same couplings, quantum spins S would have mean-field and Curie–Weiss temperatures (S + 1)/S times as large as these classical ones.", "With a U the couplings and magnons may still be too strong. Classical spins order too low, which can hide that in the temperature.", "An element's sites are numbered as they come in the structure.", "The remaining notes are on the crystal's structure and ground state.", "In our tests on oxides, the gap in r²SCAN with a U missed measured ones by 0.5 eV on average, and was about as often too wide as too narrow.", "r²SCAN+U can choose the wrong magnetic order, or give one to a crystal that really has none."], "caution": "Some of these results are doubtful; see the notes after them.", "structure": {"cell": {"a": 5.913, "b": 6.406, "c": 7.513, "alpha": 104.05, "beta": 111.72, "gamma": 104.92}, "sites": [["Li", "2i", 0.2216, 0.2224, 0.0687], ["Li", "2i", 0.2194, 0.3475, 0.5323], ["Mn", "2i", 0.1423, 0.6421, 0.2218], ["Mn", "2i", 0.2828, 0.7765, 0.9219], ["Mn", "2i", 0.4197, 0.9208, 0.641], ["O", "2i", 0.0764, 0.3604, 0.2566], ["O", "2i", 0.0831, 0.7884, 0.4308], ["O", "2i", 0.2107, 0.9122, 0.1433], ["O", "2i", 0.2147, 0.5072, 0.9907], ["O", "2i", 0.3483, 0.0528, 0.8619], ["O", "2i", 0.3967, 0.6747, 0.7301], ["O", "2i", 0.4963, 0.2034, 0.5746]], "relaxed_in": "r²SCAN+U (U = 1.7 eV on Mn)", "starting_structure": "a calculated one from the Materials Project"}, "values": {"curie_temperature_K": null, "mean_field_temperature_K": null, "curie_weiss_temperature_K": 70, "model_keeps_the_order": null, "magnon_bandwidth_meV": null, "mean_spins_with_what_they_induce_μB": {"Mn1": 3.0, "Mn2": 3.0, "Mn3": 3.0}, "chief_couplings": [{"pair": "Mn1–Mn3", "distance_Å": 2.78, "neighbours": 1, "J_meV": 4.0}, {"pair": "Mn1–Mn3", "distance_Å": 2.92, "neighbours": 1, "J_meV": 1.9}, {"pair": "Mn1–Mn2", "distance_Å": 2.79, "neighbours": 1, "J_meV": 2.6}, {"pair": "Mn1–Mn2", "distance_Å": 2.91, "neighbours": 1, "J_meV": 4.8}, {"pair": "Mn1–Mn2", "distance_Å": 4.83, "neighbours": 1, "J_meV": -1.8}, {"pair": "Mn2–Mn3", "distance_Å": 2.79, "neighbours": 1, "J_meV": 3.4}, {"pair": "Mn2–Mn3", "distance_Å": 2.92, "neighbours": 1, "J_meV": 1.6}, {"pair": "Mn2–Mn3", "distance_Å": 4.83, "neighbours": 1, "J_meV": 1.1}, {"pair": "Mn2–Mn2", "distance_Å": 2.92, "neighbours": 1, "J_meV": 9.8}, {"pair": "Mn2–Mn2", "distance_Å": 5.0, "neighbours": 1, "J_meV": -2.3}, {"pair": "Mn1–Mn1", "distance_Å": 2.93, "neighbours": 1, "J_meV": 5.5}, {"pair": "Mn1–Mn1", "distance_Å": 4.9, "neighbours": 1, "J_meV": 5.6}]}, "ground_state": {"method": "r²SCAN+U", "program": "dft", "energy_above_hull_meV_per_atom": 18, "magnetic_order": "ferromagnetic", "kind_of_order_is_decided_in_this_method": false}, "notes_on_the_results": {"notes": ["They are fitted to E = −Σ J e·e over pairs of unit vectors, so a positive J favours parallel spins. There are 16 couplings, out to 5.0 Å, which take in those of longer bonds. Of the couplings, 4 are too small to tell from none, and taken as none. The fit has no separate term for 3 bonds within that reach, the shortest at 4.96 Å, so their couplings are either missing or taken in by others. The fit misses the energies by 0.54 meV per spin, where those energies span 14 meV per spin. So large a misfit could hide weak couplings that matter, so the results are rough.", "All of one atom's couplings add up to: Mn1 +22.6, Mn2 +19.2, Mn3 +12.0 meV.", "Cooled in UppASD, the model ends in another collinear order, 0.76 meV per spin below this order. That gain is 7.8% of the cooled state's energy. In that state the Mn2–Mn2 pairs at 5.00 Å that are parallel in this order have a mean cosine of −1.00. The gain is under twice what the fit misses its own energies by, so it doesn't show which state is really lower.", "In a classical Monte Carlo (UppASD) the cooled state orders at 42 K, against 80 K in mean field. Since that state isn't the collinear order that was calculated, neither of its temperatures is given as a value.", "The remaining notes are on the crystal's structure and ground state.", "The magnetic order is undecided, since the lowest states are too close to rank with confidence.", "The gap depends on the order: in r²SCAN+U and on the same k-points, another state, with opposed spins and no net moment, has a gap that is 0.21 eV wider."]}, "run_times": {"this_property": ["r²SCAN+U single point, 26 runs (spin-polarised): from 7 s (24 atoms, 45 k-points) to 30 s (48 atoms, 3×3×3 k-mesh) on 16 vCPUs, summing to 7.8 min.", "UppASD, classical Heisenberg Monte Carlo temperature scan with the model's ground state (6 spins and 20 couplings per cell, supercells of some thousands of spins): 25 s on 16 vCPUs (AMD EPYC).", "Together these used 2.2 vCPU-hours."]}}